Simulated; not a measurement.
{"formula": "CsAgScCl5", "space_group": "C2/c", "property": "effective masses", "method": {"name": "r²SCAN+rVV10 without spin–orbit coupling or phonons, as the bare bands' conductivity masses, averaged over each edge's carriers at 300 K", "program": "The DFT code and BoltzTraP2 26.3.1", "known_error": "In our tests against HSE06 with spin–orbit coupling, r²SCAN's mean masses were 8% off for the electrons of 12 semiconductors and 13% off for the holes of nine, which were mostly too light."}, "notes": ["A carrier's mass is the harmonic mean over directions.", "The distance to the next band is the least at one k-point, among the states within 0.1 eV of the edge.", "The remaining notes are on the crystal's structure and ground state.", "r²SCAN+rVV10 puts Cu's and Ag's filled d levels too high, so such a compound's gap is typically 1 to 2 eV too narrow, and can close."], "values": {"electron_mass_mₑ": 1.5, "electron_masses_by_direction_mₑ": {"at 3° from the normal to the ab plane": 0.86, "at 3° from a": 2.4, "along b": 2.8}, "electron_density_of_states_mass_mₑ": 1.5, "effective_density_of_conduction_states_at_300_K_per_cm3": 4.7e+19, "conduction_bottom_at": "Γ", "distance_to_the_next_conduction_band_eV": 0.18, "hole_mass_mₑ": 2.4, "hole_masses_by_direction_mₑ": {"at 12° from the normal to the bc plane": 1.6, "along b": 2.6, "at 12° from c": 4.3}, "hole_density_of_states_mass_mₑ": 2.2, "effective_density_of_valence_states_at_300_K_per_cm3": 8.1e+19, "valence_top_at": "Γ", "distance_to_the_next_valence_band_eV": 0.14}, "structure": {"cell": {"a": 8.25, "b": 12.062, "c": 9.549, "beta": 105.05}, "sites": [["Cs", "4e", 0, 0.3453, 0.25], ["Ag", "4e", 0, 0.6707, 0.25], ["Sc", "4a", 0, 0, 0], ["Cl", "4e", 0, 0.0612, 0.25], ["Cl", "8f", 0.0921, 0.1892, 0.5801], ["Cl", "8f", 0.2019, 0.4372, 0.9584]], "relaxed_in": "r²SCAN+rVV10", "starting_structure": "a calculated one from the Alexandria database"}, "ground_state": {"method": "r²SCAN+rVV10", "program": "dft", "energy_above_hull_meV_per_atom": 58, "magnetic_order": "none"}, "run_times": {"this_property": ["r²SCAN+rVV10 single point with band energies, 5 runs (16 atoms, 24 k-points): from 11 s (bands at 39 k-points) to 38 s (bands at 190 k-points) on 16 vCPUs (Intel Xeon), summing to 2.5 min.", "BoltzTraP2, band interpolation and Boltzmann transport (16 atoms, 7 bands, 453 irreducible k-points): 4 s on 4 vCPUs (Intel Xeon).", "Together these used 41 vCPU-minutes."]}}